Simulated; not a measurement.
{"formula": "SrBi6V4O20", "space_group": "P-1", "property": "relaxed structure and formation energy", "method": {"name": "r²SCAN", "program": "dft", "known_error": "On oxides and halides in our tests, it missed measured formation enthalpies by 0.07 eV per atom and volumes by 1% on average. Its competing phases and elements may have used one too. Put on one zero, their energies agreed within 0.13 meV per atom in nine of ten, but about one magnetic run in fifty ended in another state."}, "notes": ["The values with spin–orbit coupling rest on a further run, with no atom moved. All the others leave it out. In our tests on four compounds of Pb, formation energies lay 0.12 eV per atom below measured enthalpies on average without the coupling, and 0.03 below with it.", "The hull is built from a list of measured and predicted phases of these elements, in the same method. Most of those were relaxed by a learned potential and then loosely by DFT, which in a few left the potential's cell as it was.", "In our tests the cohesive energies of 22 transition metals missed by 0.4 eV per atom on average, and a compound carries its elements' errors in proportion.", "Without spin–orbit coupling, which lowers free atoms of Tl, Pb, Bi and Po, the cohesive energy is too high.", "A label such as Bi1 counts that element's sites, in the structure's order.", "The formation energy is relative to fcc Sr (ferromagnetic in r²SCAN, unlike the real metal; the moments lower that metal by about 8 meV per Sr atom), rhombohedral Bi, bcc V and O₂ molecules.", "Our list of phases has no other structure of this formula, so none was compared.", "With spin–orbit coupling a gap in r²SCAN is usually too narrow, so it needn't be nearer the real one than the gap without."], "caution": "Some of these results are doubtful; see the notes after them.", "structure": {"cell": {"a": 7.149, "b": 7.95, "c": 9.384, "alpha": 106.65, "beta": 93.75, "gamma": 112.68}, "sites": [["Sr", "1a", 0, 0, 0], ["Bi", "2i", 0.2008, 0.7104, 0.6705], ["Bi", "2i", 0.3438, 0.1264, 0.519], ["Bi", "2i", 0.4235, 0.7913, 0.0713], ["V", "2i", 0.0533, 0.275, 0.7596], ["V", "2i", 0.3446, 0.3945, 0.2607], ["O", "2i", 0.0529, 0.791, 0.4258], ["O", "2i", 0.1059, 0.2439, 0.2741], ["O", "2i", 0.1296, 0.8314, 0.1447], ["O", "2i", 0.1692, 0.5254, 0.837], ["O", "2i", 0.2318, 0.1804, 0.7575], ["O", "2i", 0.3345, 0.9097, 0.8959], ["O", "2i", 0.3541, 0.3048, 0.0751], ["O", "2i", 0.3745, 0.6313, 0.3143], ["O", "2i", 0.4453, 0.9636, 0.6281], ["O", "2i", 0.4691, 0.6257, 0.6305]], "relaxed_in": "r²SCAN", "before_relaxation": {"source": "a calculated one from the Materials Project", "space_group": "P-1", "cell": {"a": 7.139, "b": 7.953, "c": 9.293, "alpha": 106.43, "beta": 94.34, "gamma": 112.2}, "sites": [["Sr", "1a", 0, 0, 0], ["Bi", "2i", 0.1972, 0.7121, 0.6695], ["Bi", "2i", 0.3419, 0.1259, 0.5141], ["Bi", "2i", 0.4318, 0.7976, 0.0804], ["V", "2i", 0.0528, 0.2752, 0.7568], ["V", "2i", 0.3459, 0.3967, 0.261], ["O", "2i", 0.0566, 0.7968, 0.4334], ["O", "2i", 0.1079, 0.2451, 0.2763], ["O", "2i", 0.1306, 0.8327, 0.1484], ["O", "2i", 0.1647, 0.5243, 0.8331], ["O", "2i", 0.2348, 0.1812, 0.7561], ["O", "2i", 0.3296, 0.9118, 0.8979], ["O", "2i", 0.3537, 0.306, 0.073], ["O", "2i", 0.3747, 0.6337, 0.3137], ["O", "2i", 0.45, 0.9694, 0.6333], ["O", "2i", 0.4666, 0.625, 0.6279]]}}, "values": {"formation_energy_eV_per_atom": -2.109, "energy_above_hull_meV_per_atom": 0, "cohesive_energy_eV_per_atom": 5.04, "band_gap_eV": 3.16, "gap_is_direct": false, "least_direct_gap_eV": 3.24, "density_g_per_cm3": 6.7, "volume_Å3_per_atom": 14.9, "magnetic_order": "none", "formation_energy_with_spin_orbit_eV_per_atom": -2.014, "band_gap_with_spin_orbit_eV": 2.98, "least_direct_gap_with_spin_orbit_eV": 3.04, "dimensions_of_bonding": 3, "is_polar": false, "nearest_neighbours_Å": {"V–O": 1.7, "Bi–O": 2.13, "Sr–O": 2.52}, "neighbours": {"Sr": "8 O at 2.52 to 2.90 Å [2 more O at 3.24 Å]", "Bi1": "6 O (5 at 2.13 to 2.42 and 1 at 2.80 Å)", "Bi2": "6 O at 2.15 to 2.73 Å [1 more O at 3.19 Å]", "Bi3": "8 O at 2.25 to 2.89 Å", "V1 and V2": "4 O at 1.70 to 1.73 Å [VO₄ tetrahedron, angles 104 to 113°]", "O1 and O4": "1 V at 1.70 to 1.73 Å and 2 Bi at 2.40 to 2.80 Å", "O2, O3 and O7": "1 V at 1.70 to 1.72 Å, 1 Bi at 2.36 to 2.42 Å and 1 Sr at 2.52 to 2.61 Å", "O5, O8 and O10": "1 V at 1.71 to 1.72 Å and 2 Bi (1 at 2.25 to 2.41 and 1 at 2.73 to 2.89 Å)", "O6": "3 Bi (1 at 2.13, 1 at 2.25 and 1 at 2.28 Å) and 1 Sr at 2.90 Å", "O9": "4 Bi (3 at 2.15 to 2.29 and 1 at 2.78 Å)"}, "shortest_distances_of_other_pairs_Å": {"Sr–V": 3.28, "Bi–V": 3.43, "Bi–Bi": 3.51, "Sr–Bi": 3.99}, "lowest_mixture_of_other_formulas": [{"formula": "Bi4V2O11", "space_group": "P2_1/c", "share_of_atoms": 0.548, "formation_energy_eV_per_atom": -1.881, "structure_is_from": "the Materials Project"}, {"formula": "SrBiVO5", "space_group": "P-1", "share_of_atoms": 0.258, "formation_energy_eV_per_atom": -2.526, "structure_is_from": "OQMD"}, {"formula": "BiVO4", "space_group": "I4_1/a", "share_of_atoms": 0.194, "formation_energy_eV_per_atom": -2.116, "structure_is_from": "the Materials Project"}], "energy_above_that_mixture_meV_per_atom": -16}, "notes_on_the_results": {"notes": ["DFT reaches this structure both by itself and after a learned potential has taken the relaxation's first steps. No distortion of lower symmetry was looked for, except any that an order of spins or orbitals brings, so the crystal may be unstable against one.", "Through its 8 O, Sr shares edges with 6 Bi and 2 V, and corners with 2 V. Through its 6 O, Bi1 shares edges with 1 Sr and 4 Bi, and corners with 4 V. Through its 6 O, Bi2 shares a face with 1 Bi, edges with 3 Bi, and corners with 1 Bi (Bi–O–Bi 124°) and 4 V. Through its 8 O, Bi3 shares a face with 1 Bi, edges with 2 Sr and 3 Bi, and corners with 1 Bi and 5 V. Through its 4 O, V1 shares corners with 1 Sr and 7 Bi. Through its 4 O, V2 shares an edge with 1 Sr, and corners with 6 Bi.", "By learned potentials' estimate, a mixture with Bi₃VO₇ (from OQMD, space group P-1), which is large and not calculated here, lies about 3 meV per atom below the lowest calculated mixture of competing phases. The estimate rests on a structure that a learned potential relaxed, and DFT didn't.", "The relaxed crystal is itself among the listed phases, one from the Materials Project, and the Materials Project or the COD lists a sample in its space group.", "No moments survive from a start with parallel spins.", "The band gap is indirect, from the zone-boundary point k = (0, 0.5, 0) to a point near k = (0.14, 0.05, −0.47). The least direct gap lies at a point near k = (0.24, 0.1, −0.33). Here k is in the reciprocal axes of the conventional cell.", "Its band edges weren't searched for again with spin–orbit coupling, so its gap with that may be too wide.", "Without spin–orbit coupling, a wide gap in r²SCAN of an oxide of Bi is typically within about 10% of the measured edge of absorption."]}, "run_times": {"relaxation_and_ground_state": ["The learned potential PET-OMat, first guess at the structure, which DFT may not use (31 atoms): 18 s on 4 vCPUs (AMD EPYC).", "r²SCAN single point, 3 runs (31 atoms): from 12 s (24 k-points, spin-polarised) to 20 s (100 k-points) on 16 vCPUs (AMD EPYC), summing to 51 s.", "r²SCAN single point (31 atoms, 18 k-points): 14 s on 4 vCPUs (AMD EPYC).", "r²SCAN relaxation, 2 runs (31 atoms): 13 s (18 k-points, 6 steps) and 24 s (24 k-points, 9 steps) on 16 vCPUs (AMD EPYC).", "r²SCAN single point with band energies, 3 runs (31 atoms, 24 k-points): from 14 s (bands at 30 k-points) to 29 s (bands at 107 k-points) on 16 vCPUs (AMD EPYC), summing to 61 s.", "r²SCAN+SOC single point with band energies (31 atoms, 18 k-points, bands at 15 k-points): 33 s on 16 vCPUs (AMD EPYC).", "Together these used 51 vCPU-minutes."]}}